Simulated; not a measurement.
{"formula": "C14H26CuO20S2", "space_group": "P-1", "property": "effective masses", "method": {"name": "r²SCAN+rVV10 without spin–orbit coupling or phonons, as the bare bands' conductivity masses, averaged over each edge's carriers at 300 K", "program": "The DFT code and BoltzTraP2 26.3.1"}, "notes": ["A carrier's mass is the harmonic mean over directions.", "The distance to the next band is the least at one k-point, among the states within 0.1 eV of the edge.", "A density-of-states mass is that of one band with both spins which would hold as many carriers.", "The moments are held in their order, which a real crystal may have lost at 300 K. Another order, even of nearly the same energy, can halve or double a heavy mass.", "Values are capped at 50 mₑ. A heavier mass is only rough, and the interpolation's noise can make it far too light.", "Coordinates of k are in the reciprocal axes of the conventional cell.", "The remaining notes are on the crystal's structure and ground state.", "r²SCAN binds monovalent Cu in oxides too weakly against divalent Cu and the metal, by about 0.1 eV for each Cu atom in our test against measurement. So it makes Cu₂O unstable against CuO and Cu, though the real one is stable.", "Without a U, the gap in r²SCAN+rVV10 of a compound with moments on an open d shell can be several times too narrow.", "r²SCAN+rVV10 can choose the wrong magnetic order, or give one to a crystal that really has none."], "caution": "Some of these results are doubtful; see the notes after them.", "structure": {"cell": {"a": 6.717, "b": 6.867, "c": 13.258, "alpha": 91.98, "beta": 89.48, "gamma": 110.57}, "sites": [["Cu", "1a", 0, 0, 0], ["H", "2i", 0.0506, 0.3093, 0.1207], ["H", "2i", 0.0639, 0.2691, 0.8382], ["H", "2i", 0.141, 0.0668, 0.433], ["H", "2i", 0.1847, 0.7684, 0.9213], ["H", "2i", 0.1907, 0.3417, 0.6673], ["H", "2i", 0.2059, 0.2532, 0.2736], ["H", "2i", 0.2744, 0.2251, 0.8444], ["H", "2i", 0.2578, -0.009, 0.1366], ["H", "2i", 0.3123, 0.523, 0.921], ["H", "2i", 0.3443, 0.8345, 0.4397], ["H", "2i", 0.3405, 0.6309, 0.0274], ["H", "2i", 0.3644, 0.9563, 0.6835], ["H", "2i", 0.4029, 0.1661, 0.0622], ["C", "2i", 0.1876, 0.2345, 0.434], ["C", "2i", 0.2078, 0.3443, 0.5266], ["C", "2i", 0.2226, 0.3393, 0.3449], ["C", "2i", 0.2657, 0.5632, 0.5284], ["C", "2i", 0.2783, 0.5558, 0.3469], ["C", "2i", 0.2893, 0.6777, 0.6258], ["C", "2i", 0.2998, 0.6669, 0.4378], ["O", "2i", 0.0679, 0.8159, 0.9004], ["O", "2i", 0.1702, 0.2379, 0.6108], ["O", "2i", 0.1772, 0.2739, 0.885], ["O", "2i", 0.1763, 0.8135, 0.2376], ["O", "2i", 0.2707, 0.0416, 0.068], ["O", "2i", 0.2591, 0.5917, 0.7076], ["O", "2i", 0.271, 0.5363, 0.1513], ["O", "2i", 0.3465, 0.8808, 0.6174], ["O", "2i", 0.3634, 0.6618, 0.9558], ["O", "2i", 0.4585, 0.1655, 0.7693], ["S", "2i", 0.3188, 0.6927, 0.2345]], "relaxed_in": "r²SCAN+rVV10", "starting_structure": "a measured one from the Crystallography Open Database"}, "values": {"electron_mass_mₑ": "over 50", "electron_masses_by_direction_mₑ": {"at 2° from a": "over 50", "at 30° from the normal to the ac plane": "over 50", "at 9° from [01−1]": "over 50"}, "electron_density_of_states_mass_mₑ": 14, "effective_density_of_conduction_states_at_300_K_per_cm3": 1.4e+21, "conduction_bottom_at": "zone-boundary point k = (0.5, −0.5, 0)", "distance_to_the_next_conduction_band_of_its_spin_eV": 1.64, "distance_to_the_conduction_bottom_of_the_other_spin_eV": 1.64, "hole_mass_mₑ": 15, "hole_masses_by_direction_mₑ": {"along a": 5.2, "at 7° from the normal to the ac plane": "over 50", "at 5° from the normal to the ab plane": "over 50"}, "hole_density_of_states_mass_mₑ": 13, "effective_density_of_valence_states_at_300_K_per_cm3": 1.2e+21, "valence_top_at": "zone-boundary point k = (0, 0.5, 0)", "distance_to_the_next_valence_band_of_its_spin_eV": 0.0, "distance_to_the_valence_top_of_the_other_spin_eV": 0.0}, "ground_state": {"method": "r²SCAN+rVV10", "program": "dft", "energy_above_hull_meV_per_atom": 116, "magnetic_order": "ferromagnetic", "kind_of_order_is_decided_in_this_method": false}, "notes_on_the_results": {"notes": ["Electrons, whose edge lies at the zone-boundary point k = (0.5, −0.5, 0): 610 mₑ at 2° from a, 2900 at 30° from the normal to the ac plane and 6600 at 9° from [01−1], with a harmonic mean of 1400. Their density-of-states mass, that of one band with both spins which would hold as many carriers as all their valleys do, is 14.5 mₑ. At the edge's own wavevector, the next band of its spin lies 1.65 eV higher. Among the states within 0.1 eV of the edge, that vertical distance falls to about 1.64 eV. The other spin's edge lies about 1.64 eV higher.", "Holes, whose edge lies at the zone-boundary point k = (0, 0.5, 0): 5.18 mₑ along a, 130 at 7° from the normal to the ac plane and 560 at 5° from the normal to the ab plane, with a harmonic mean of 14.8. Their density-of-states mass, that of one band with both spins which would hold as many carriers as all their valleys do, is 13.4 mₑ. At the edge's own wavevector, the next band of its spin lies 0.05 eV lower. Among the states within 0.1 eV of the edge, that vertical distance falls to zero. The other spin's edge lies at about the same level.", "The gap of these bands, 1.73 eV, is well under HSE06's, 3.49, but HSE06 can overstate the gaps of such compounds, so either may be the nearer.", "The remaining notes are on the crystal's structure and ground state.", "Its volume ends 6% smaller than in the measured structure from which it began. The calculation leaves out thermal and zero-point expansion.", "The magnetic order is undecided, since the lowest states are too close to rank with confidence."], "on_the_method": {"known_error": "We have no test on magnets or on crystals of molecules or on bands as narrow as its electrons' and holes', whose masses depend strongly on the functional, and whose real carriers often hop as small polarons."}}, "run_times": {"this_property": ["r²SCAN+rVV10 single point with band energies, 5 runs (63 atoms, 80 k-points, spin-polarised): from 30 s (bands at 1 k-point) to 2.3 min (bands at 320 k-points) on 16 vCPUs, summing to 6.8 min.", "BoltzTraP2, band interpolation and Boltzmann transport (63 atoms, 6 bands, 274 irreducible k-points): 3 s on 4 vCPUs (Intel Xeon).", "Together these used 1.8 vCPU-hours."]}}